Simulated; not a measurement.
{"formula": "Sc6NbO12", "space_group": "R-3", "property": "a calculation that gave no result", "of": {"calculation": "the phonons' Boltzmann equation", "settings": {"functional": "r2SCAN", "temperature": 300, "grain": 100}}, "method": {"name": "the phonons' Boltzmann equation, for the crystal as relaxed in r²SCAN", "program": "dft"}, "notes": ["The remaining notes are on the crystal's structure and ground state.", "Without a U, r²SCAN can turn an insulating oxide or halide with moments into a metal.", "r²SCAN can give a metal moments that are too large, or that the real one lacks, and can choose the wrong order."], "caution": "The crystal's structure or ground state is in some doubt; see the notes after the results.", "structure": {"cell": {"a": 9.28, "c": 8.731}, "sites": [["Sc", "18f", 0.0352, 0.2516, 0.642], ["Nb", "3a", 0, 0, 0], ["O", "18f", 0.0263, 0.1935, 0.8803], ["O", "18f", 0.026, 0.2146, 0.394]], "relaxed_in": "r²SCAN", "starting_structure": "a calculated one from the Alexandria database"}, "ground_state": {"method": "r²SCAN", "program": "dft", "energy_above_hull_meV_per_atom": 72, "magnetic_order": "ferromagnetic", "kind_of_order_is_decided_in_this_method": false}, "notes_on_the_results": {"notes": ["The conductivity isn't settled, since in 2 of the first 2 pairs of displaced supercells the electrons settled with other magnetic moments than the crystal's at rest. The supercells have other k-points and another smearing than the ground state, which can change a metal's moments too.", "The remaining notes are on the crystal's structure and ground state.", "The magnetic order is undecided, since no order with opposed spins was tried.", "The ground state's Fermi level lies about 0.2 eV below a gap of about 4.0 eV, with 1 hole between them for every 19 atoms."]}, "run_times": {"this_calculation": ["Drawing of randomly displaced supercells: 3 s on 4 vCPUs (AMD EPYC).", "r²SCAN single point, 4 runs (spin-polarised): from 46 s (57 atoms, 3×3×3 k-mesh) to 2.1 min (95 atoms, 16 k-points) on 16 vCPUs (AMD EPYC), summing to 5.9 min.", "Together these used 94 vCPU-minutes."]}}